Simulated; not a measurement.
{"material": "amorphous SiO₂/largely crystalline HfO₂ with an oxide layer of 50% Pr and 50% Zr", "family": "dipole layers between amorphous silica and largely crystalline hafnia", "design": {"dopant": "Zr", "codopant": "Pr", "share": 50}, "added_cations_1e14_per_cm2": {"Pr": 3.63, "Zr": 3.63}, "method": "Learned potentials made this structure. NEP89 quenched the two films, and PET-MAD relaxed them, and then, with every mass set to 25 u, melted the middle of the stack at 5000 K, held it at 3200 K for 4.5 ps, cooled it to 1400 K in 9 ps and then to 100 K, and relaxed it. r²SCAN in our DFT code at 500 eV (PAW, Γ point, dipole correction) then relaxed it for up to 12 steps, towards 0.12 eV/Å. Atoms tagged 0 stayed where the potentials put them, and those tagged 2 moved as one body. The undoped stacks' and crystalline oxides' values were calculated beforehand in our DFT code, with the same PAW files. A threshold shift is the vacuum step of a blank, which is the same stack with a layer of HfO₂, less this stack's. The learned potential is poor for open 4f shells, so it melted La in place of Pr, and only the DFT relaxation tells the two apart. There Pr is trivalent, with its 4f electrons held in the core, so their levels are left out of the gap.", "check_against_measurements": "This method missed its check: for six elements, differences between mean shifts were 0.32 V off, where 0.25 was allowed and predicting no change gives 0.44. That supports a large change's direction, and not its size. The other quantities are unchecked. No measured shift was compared for Pr. No measured shift was compared for Zr.", "limits": "There is no silicon channel, gate metal or fixed charge, and the layer was put at the interface by hand. The potentials have no explicit long-range electrostatics. PET-MAD's energies favour large dipoles more than r²SCAN's do, so it probably exaggerates differences between layers. The slab's free faces can set its gap. The melt's height is fixed by an assumed volume for each oxide, which the added thickness mostly repeats.", "note": "This is one small glass. Its step scatters from glass to glass by 0.6 to 1.2 V, depending on the layer, so only the mean of many is a prediction. A state's shares are as our DFT code divides it among the atoms, and another division would give other shares.", "caution": "Some of these results are doubtful; see the notes after them.", "zero_of_the_shifts": "The blank only adds HfO₂ to HfO₂, which should shift nothing, yet its vacuum step lies 0.26 ± 0.05 V from that of the stack with no layer, for an unknown cause. So the zero of these shifts is unsure by about that much, and those from the blank were mostly more negative than the measured ones.", "threshold_shift_of_all_cells_V": {"mean": -0.477, "standard_error": 0.066, "cells": 127, "mean_from_the_stack_with_no_layer": -0.214}, "r2SCAN": {"vacuum_step_hafnia_less_silica_eV": -1.248, "slab_gap_eV": 4.369, "highest_filled_state_shares": {"O": 0.95, "Si": 0.02, "Hf": 0.01, "Pr": 0.01, "Zr": 0.01}, "lowest_empty_state_shares": {"O": 0.4, "Si": 0.0, "Hf": 0.53, "Pr": 0.01, "Zr": 0.06}, "threshold_shift_V": -0.581, "largest_force_left_eV_per_angstrom": 0.099, "dopants": {"Pr": {"effective_coordination_number": 4.91, "oxygen_bond_angstrom": 2.358, "share_of_its_oxygens_on_Si": 0.42, "share_of_its_oxygens_on_Hf": 0.58}, "Zr": {"effective_coordination_number": 5.18, "oxygen_bond_angstrom": 2.081, "share_of_its_oxygens_on_Si": 0.33, "share_of_its_oxygens_on_Hf": 0.81}}, "Si_O_Si_bridges": 40, "oxygens_on_one_Si": 16, "O_O_bonds": 0}, "structure_from_the_learned_potentials": {"cell_angstrom": [10.5, 10.5, 29.0], "elements": "O O Si O O Si O O O O Si Si O Si O O Si Si Si O Si O O O Si Si O O O O Si Si O O O O Si O O O O O Si O Si Si O Si O O O O Si O O O O O O O O Si O Si Si Si O O Si O O O O O Hf O O O O O O Hf Hf Hf Hf O Hf Hf O O O O O O O Hf O Hf O O O O O O Hf O Hf Hf O O Hf O Hf O O O O O Hf Hf Hf O O Hf O O O Hf O O O Hf Hf O O Hf O O O O Hf Hf O O Pr O Zr Zr Pr Pr O O O Zr O O O O O O O Zr O O O Pr", "tags": "1001110011011110011100101001010001101000000101000011000101100111111101012112212121111221111122222121122112221122212211111111222211122122121122221111111111111111111111", "positions_angstrom": [[3.57, 9.521, 16.351], [4.109, 6.675, 7.195], [1.584, 4.051, 7.718], [8.951, 9.809, 11.989], [6.459, 5.187, 11.247], [2.495, 4.34, 10.78], [2.352, 7.379, 5.442], [8.678, 5.124, 7.335], [4.126, 1.516, 10.159], [8.682, 3.424, 9.405], [1.629, 8.667, 6.162], [1.138, 5.835, 13.181], [4.845, 10.113, 14.044], [1.46, 9.053, 9.288], [4.443, 8.8, 11.972], [1.655, 8.47, 7.788], [7.398, 9.168, 8.251], [3.582, 9.645, 13.053], [9.266, 9.986, 10.425], [4.09, 4.526, 10.447], [3.836, 0.393, 6.02], [2.869, 3.189, 7.25], [5.788, 0.267, 16.388], [0.127, 3.354, 7.554], [6.373, 7.069, 15.257], [7.943, 5.652, 5.971], [7.91, 9.407, 5.151], [10.446, 9.06, 9.826], [6.96, 10.434, 7.331], [2.383, 8.171, 10.304], [5.672, 6.67, 7.615], [6.789, 10.482, 5.71], [5.194, 10.15, 5.47], [2.048, 0.074, 9.302], [2.588, 8.771, 13.918], [5.534, 3.272, 6.376], [4.397, 0.167, 15.534], [0.074, 8.82, 5.674], [6.182, 8.06, 8.31], [6.534, 6.389, 6.283], [7.602, 4.289, 5.099], [2.514, 9.981, 5.768], [3.943, 3.288, 6.021], [4.46, 9.534, 9.539], [9.007, 8.393, 5.877], [3.99, 8.316, 10.489], [3.984, 0.674, 7.625], [2.973, 6.073, 6.189], [8.116, 2.613, 7.002], [3.692, 1.853, 5.266], [2.55, 2.967, 11.666], [1.739, 4.286, 9.347], [9.042, 3.619, 7.85], [3.614, 4.779, 5.367], [7.008, 1.477, 5.066], [4.747, 6.966, 10.227], [8.846, 6.849, 5.324], [1.978, 5.485, 11.802], [2.165, 6.042, 14.476], [8.65, 8.45, 7.475], [5.913, 5.393, 8.583], [3.638, 0.373, 9.142], [9.524, 1.026, 10.013], [9.129, 2.484, 10.641], [3.681, 1.827, 11.712], [5.369, 5.473, 10.126], [10.306, 3.146, 11.484], [2.999, 0.462, 12.322], [7.038, 2.917, 5.836], [7.81, 9.591, 9.745], [1.665, 5.462, 6.94], [5.036, 2.181, 12.524], [0.378, 5.995, 23.928], [10.074, 5.514, 16.162], [1.543, 5.272, 16.436], [8.018, 7.736, 21.919], [5.297, 0.741, 22.114], [7.899, 4.105, 14.135], [8.062, 2.484, 23.873], [3.988, 9.494, 20.203], [0.372, 2.495, 23.933], [7.792, 1.287, 16.258], [5.246, 6.145, 17.916], [2.843, 7.887, 19.879], [8.398, 4.535, 16.106], [0.37, 9.498, 23.934], [6.77, 4.235, 23.501], [8.252, 7.728, 19.589], [8.892, 9.537, 20.28], [5.196, 6.573, 14.242], [8.022, 2.259, 11.856], [8.654, 4.194, 18.077], [8.018, 4.233, 21.915], [8.062, 9.481, 23.879], [5.297, 4.24, 22.111], [1.52, 7.746, 23.505], [0.047, 0.743, 22.117], [2.54, 0.742, 19.625], [2.768, 7.752, 21.918], [1.602, 4.902, 18.463], [1.28, 0.737, 17.775], [8.018, 0.732, 21.921], [5.297, 7.744, 22.113], [4.054, 2.383, 20.234], [5.139, 9.457, 18.024], [0.045, 7.745, 22.118], [4.182, 2.491, 22.4], [6.768, 7.736, 23.504], [6.305, 0.338, 18.971], [6.762, 2.656, 19.789], [1.518, 0.745, 23.508], [8.067, 5.98, 23.874], [9.433, 2.49, 22.402], [3.636, 5.808, 16.56], [5.621, 2.489, 23.928], [2.813, 9.497, 23.878], [1.458, 3.244, 16.267], [7.881, 0.533, 14.409], [7.887, 4.366, 19.866], [1.433, 1.336, 15.634], [2.944, 4.139, 19.757], [9.237, 2.496, 20.279], [1.623, 2.501, 19.844], [8.026, 0.858, 19.809], [2.769, 4.244, 21.915], [2.818, 5.996, 23.869], [2.816, 2.499, 23.877], [9.435, 5.99, 22.402], [8.823, 0.848, 17.935], [9.15, 6.007, 20.287], [6.524, 8.143, 18.68], [9.431, 9.492, 22.405], [6.767, 0.736, 23.505], [9.234, 2.645, 15.848], [5.625, 5.989, 23.925], [4.185, 5.992, 22.396], [6.58, 5.726, 19.378], [0.047, 4.24, 22.117], [1.484, 9.27, 19.41], [3.676, 6.01, 20.266], [1.523, 4.243, 23.503], [4.181, 9.493, 22.403], [5.62, 9.489, 23.931], [2.768, 0.75, 21.921], [9.68, 8.766, 14.008], [3.407, 1.395, 15.288], [0.539, 9.111, 17.5], [9.675, 2.981, 13.405], [5.863, 4.383, 13.184], [6.794, 0.377, 12.505], [0.22, 7.126, 12.992], [3.968, 7.73, 18.293], [6.701, 5.793, 16.335], [5.358, 2.288, 18.437], [4.51, 4.184, 18.39], [6.604, 2.787, 16.791], [0.251, 10.035, 15.741], [0.472, 1.584, 13.955], [0.287, 4.545, 13.672], [7.679, 7.724, 14.652], [5.444, 7.911, 16.333], [3.386, 7.544, 15.488], [3.927, 0.798, 18.214], [9.446, 8.11, 18.051], [1.607, 7.571, 16.701], [0.026, 2.804, 18.249]]}, "structure_after_r2SCAN": {"cell_angstrom": [10.5, 10.5, 29.0], "elements": "O O Si O O Si O O O O Si Si O Si O O Si Si Si O Si O O O Si Si O O O O Si Si O O O O Si O O O O O Si O Si Si O Si O O O O Si O O O O O O O O Si O Si Si Si O O Si O O O O O Hf O O O O O O Hf Hf Hf Hf O Hf Hf O O O O O O O Hf O Hf O O O O O O Hf O Hf Hf O O Hf O Hf O O O O O Hf Hf Hf O O Hf O O O Hf O O O Hf Hf O O Hf O O O O Hf Hf O O Pr O Zr Zr Pr Pr O O O Zr O O O O O O O Zr O O O Pr", "tags": "1001110011011110011100101001010001101000000101000011000101100111111101012112212121111221111122222121122112221122212211111111222211122122121122221111111111111111111111", "positions_angstrom": [[3.624, 9.512, 16.359], [4.109, 6.675, 7.195], [1.584, 4.051, 7.718], [8.949, 9.811, 11.98], [6.505, 5.252, 11.201], [2.517, 4.308, 10.788], [2.352, 7.379, 5.442], [8.678, 5.124, 7.335], [4.16, 1.472, 10.168], [8.691, 3.434, 9.41], [1.629, 8.667, 6.162], [1.187, 5.792, 13.218], [4.927, 10.081, 14.032], [1.452, 9.064, 9.286], [4.498, 8.787, 11.936], [1.655, 8.47, 7.788], [7.398, 9.168, 8.251], [3.657, 9.611, 13.046], [9.257, 10.0, 10.414], [4.125, 4.483, 10.483], [3.836, 0.393, 6.02], [2.869, 3.189, 7.25], [5.85, 0.235, 16.382], [0.127, 3.354, 7.554], [6.457, 7.05, 15.243], [7.943, 5.652, 5.971], [7.91, 9.407, 5.151], [10.429, 9.077, 9.804], [6.96, 10.434, 7.331], [2.352, 8.195, 10.334], [5.672, 6.67, 7.615], [6.789, 10.482, 5.71], [5.194, 10.15, 5.47], [2.039, 0.086, 9.298], [2.684, 8.726, 13.919], [5.534, 3.272, 6.376], [4.464, 0.137, 15.526], [0.074, 8.82, 5.674], [6.182, 8.06, 8.31], [6.534, 6.389, 6.283], [7.602, 4.289, 5.099], [2.514, 9.981, 5.768], [3.943, 3.288, 6.021], [4.427, 9.492, 9.49], [9.007, 8.393, 5.877], [3.969, 8.299, 10.471], [3.984, 0.674, 7.625], [2.973, 6.073, 6.189], [8.116, 2.613, 7.002], [3.692, 1.853, 5.266], [2.553, 2.913, 11.642], [1.766, 4.281, 9.348], [9.042, 3.619, 7.85], [3.614, 4.779, 5.367], [7.008, 1.477, 5.066], [4.678, 6.932, 10.186], [8.846, 6.849, 5.324], [2.0, 5.446, 11.819], [2.25, 5.997, 14.49], [8.65, 8.45, 7.475], [5.913, 5.393, 8.583], [3.636, 0.357, 9.135], [9.519, 1.044, 10.03], [9.124, 2.503, 10.658], [3.707, 1.8, 11.712], [5.367, 5.468, 10.121], [10.303, 3.147, 11.514], [3.047, 0.429, 12.34], [7.038, 2.917, 5.836], [7.8, 9.61, 9.742], [1.665, 5.462, 6.94], [5.06, 2.172, 12.525], [0.387, 6.006, 23.957], [10.175, 5.461, 16.202], [1.631, 5.191, 16.431], [8.028, 7.748, 21.948], [5.307, 0.752, 22.143], [7.992, 4.106, 14.162], [8.072, 2.496, 23.902], [4.036, 9.503, 20.234], [0.382, 2.506, 23.962], [7.841, 1.285, 16.286], [5.326, 6.142, 17.893], [2.916, 7.889, 19.902], [8.48, 4.54, 16.135], [0.38, 9.509, 23.963], [6.78, 4.247, 23.53], [8.296, 7.729, 19.61], [8.911, 9.544, 20.31], [5.367, 6.447, 14.201], [8.001, 2.283, 11.855], [8.705, 4.18, 18.097], [8.028, 4.245, 21.944], [8.072, 9.492, 23.908], [5.307, 4.252, 22.14], [1.53, 7.758, 23.534], [0.057, 0.754, 22.146], [2.585, 0.737, 19.632], [2.777, 7.763, 21.947], [1.648, 4.844, 18.457], [1.311, 0.702, 17.767], [8.027, 0.744, 21.95], [5.307, 7.755, 22.142], [4.088, 2.389, 20.263], [5.207, 9.461, 18.034], [0.055, 7.757, 22.147], [4.192, 2.503, 22.429], [6.778, 7.748, 23.532], [6.341, 0.366, 18.986], [6.81, 2.68, 19.814], [1.528, 0.757, 23.537], [8.077, 5.992, 23.903], [9.443, 2.501, 22.431], [3.714, 5.776, 16.572], [5.631, 2.5, 23.957], [2.823, 9.508, 23.907], [1.522, 3.17, 16.289], [7.944, 0.592, 14.41], [7.948, 4.385, 19.882], [1.495, 1.27, 15.643], [2.982, 4.138, 19.777], [9.282, 2.507, 20.301], [1.67, 2.484, 19.844], [8.062, 0.876, 19.834], [2.778, 4.255, 21.944], [2.828, 6.007, 23.898], [2.825, 2.51, 23.905], [9.445, 6.001, 22.43], [8.873, 0.865, 17.966], [9.202, 6.015, 20.324], [6.63, 8.187, 18.605], [9.441, 9.504, 22.434], [6.776, 0.747, 23.534], [9.289, 2.636, 15.888], [5.634, 6.001, 23.954], [4.195, 6.004, 22.425], [6.662, 5.775, 19.386], [0.057, 4.252, 22.146], [1.556, 9.257, 19.414], [3.686, 6.007, 20.311], [1.532, 4.254, 23.532], [4.19, 9.504, 22.432], [5.63, 9.5, 23.96], [2.778, 0.761, 21.95], [9.708, 8.81, 13.973], [3.463, 1.351, 15.25], [0.607, 9.073, 17.518], [9.721, 2.945, 13.444], [5.987, 4.355, 13.122], [6.816, 0.382, 12.515], [0.253, 7.071, 13.074], [4.07, 7.718, 18.328], [6.818, 5.824, 16.367], [5.401, 2.301, 18.475], [4.575, 4.207, 18.443], [6.644, 2.767, 16.823], [0.309, 9.954, 15.738], [0.495, 1.524, 13.987], [0.392, 4.468, 13.733], [7.747, 7.787, 14.688], [5.463, 7.877, 16.274], [3.413, 7.52, 15.515], [3.966, 0.818, 18.222], [9.531, 8.074, 18.107], [1.697, 7.533, 16.738], [0.063, 2.761, 18.243]]}, "notes_on_the_results": {"known_limit": "Where our DFT code holds a lanthanide's 4f shell in the core, it uses pslibrary's PAW files with an added f projector. That projector was set by agreement with VASP, so a repeat in VASP isn't wholly independent. "}, "run_times": ["melt and quench of 2 cells with the learned potential PET-MAD, 64 runs (166 atoms): 2,256 to 5,454 s each on 4 vCPUs (AMD EPYC, Intel Xeon).", "r²SCAN relaxation in our DFT code, 128 runs (166 atoms): 138 to 1,035 s each on 16 vCPUs (AMD EPYC, Intel Xeon).", "HSE06 single point in our DFT code, 4 runs (166 atoms): 427 to 1,024 s each on 16 vCPUs (AMD EPYC, Intel Xeon)."]}